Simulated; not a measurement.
{"formula": "Ti2Ni2Ir2GaAl", "space_group": "P-4m2", "property": "relaxed structure and formation energy", "method": {"name": "r²SCAN", "program": "dft", "known_error": "On alloys and other crystals with few anions or none in our tests, it missed measured formation enthalpies by 0.05 eV per atom and volumes by 1.5% on average. Its competing phases and elements may have used any of our builds. Put on one zero, their energies agreed within 0.13 meV per atom in nine of ten, but about one magnetic run in fifty ended in another state."}, "notes": ["The values with spin–orbit coupling rest on a further run, with no atom moved. All the others leave it out.", "The hull is built from a list of measured and predicted phases of these elements, in the same method. Most of those were relaxed by a learned potential and then loosely by DFT, which in a few left the potential's cell as it was.", "In our tests the cohesive energies of 22 transition metals missed by 0.4 eV per atom on average, and a compound carries its elements' errors in proportion.", "The states at the Fermi level are averaged over about 0.1 eV.", "A label such as Ti1 counts that element's sites, in the structure's order.", "Our list of phases has no other structure of this formula, so none was compared."], "caution": "Some of these results are doubtful; see the notes after them.", "values": {"formation_energy_eV_per_atom": -0.778, "energy_above_hull_meV_per_atom": 39, "cohesive_energy_eV_per_atom": 5.7, "band_gap_eV": 0.0, "states_at_fermi_level_per_eV_per_atom": 0.34, "unenhanced_sommerfeld_coefficient_mJ_per_K2_per_mol_of_atoms": 0.79, "density_g_per_cm3": 10.71, "volume_Å3_per_atom": 13.45, "magnetic_order": "none", "formation_energy_with_spin_orbit_eV_per_atom": -0.772, "band_gap_with_spin_orbit_eV": 0.0, "states_at_fermi_level_with_spin_orbit_per_eV_per_atom": 0.33, "dimensions_of_bonding": 3, "is_polar": false, "nearest_neighbours_Å": {"Ir–Al": 2.61, "Ti–Ir": 2.61, "Ni–Ga": 2.62, "Ti–Ni": 2.62}, "neighbours": {"Ti1": "4 Ni at 2.62 Å, 4 Ir at 2.64 Å and 4 Ga at 2.77 Å [cuboctahedron]", "Ti2": "4 Ir at 2.61 Å, 4 Ni at 2.63 Å and 4 Al at 2.77 Å [cuboctahedron]", "Ni": "4 Ti (2 at 2.62 and 2 at 2.63 Å), 2 Ga at 2.62 Å, 2 Al at 2.63 Å and 4 Ir at 2.77 Å [cuboctahedron]", "Ir": "4 Ti (2 at 2.61 and 2 at 2.64 Å), 2 Al at 2.61 Å, 2 Ga at 2.64 Å and 4 Ni at 2.77 Å [cuboctahedron]", "Ga": "4 Ni at 2.62 Å, 4 Ir at 2.64 Å and 4 Ti at 2.77 Å [cuboctahedron]", "Al": "4 Ir at 2.61 Å, 4 Ni at 2.63 Å and 4 Ti at 2.77 Å [cuboctahedron]"}, "shortest_distances_of_other_pairs_Å": {"Ti–Ti": 3.92, "Ni–Ni": 3.92, "Ir–Ir": 3.92, "Ga–Ga": 3.92, "Al–Al": 3.92}, "lowest_mixture_of_other_formulas": [{"formula": "Ir2TiAl", "space_group": "I4/mmm", "share_of_atoms": 0.5, "formation_energy_eV_per_atom": -1.078, "structure_is_from": "OQMD"}, {"formula": "Ni2TiGa", "space_group": "Fm-3m", "share_of_atoms": 0.5, "formation_energy_eV_per_atom": -0.555, "structure_is_from": "the Materials Project"}], "energy_above_that_mixture_meV_per_atom": 39}, "structure": {"cell": {"a": 3.921, "c": 7.002}, "sites": [["Ti", "1a", 0, 0, 0], ["Ti", "1c", 0.5, 0.5, 0.5], ["Ni", "2g", 0, 0.5, 0.2487], ["Ir", "2g", 0, 0.5, 0.7465], ["Ga", "1b", 0.5, 0.5, 0], ["Al", "1d", 0, 0, 0.5]], "relaxed_in": "r²SCAN", "before_relaxation": {"source": "a calculated one from the Open Quantum Materials Database", "space_group": "P-4m2", "cell": {"a": 4.271, "c": 6.044}, "sites": [["Ti", "1a", 0, 0, 0], ["Ti", "1c", 0.5, 0.5, 0.5], ["Ni", "2g", 0, 0.5, 0.2507], ["Ir", "2g", 0, 0.5, 0.7467], ["Ga", "1b", 0.5, 0.5, 0], ["Al", "1d", 0, 0, 0.5]]}}, "notes_on_the_results": {"notes": ["DFT reaches this structure both by itself and after a learned potential has taken the relaxation's first steps. No distortion of lower symmetry was looked for, except any that an order of spins or orbitals brings, so the crystal may be unstable against one.", "The crystal's relaxation moved far from the starting structure.", "The formation energy is relative to ω-Ti (lower in r²SCAN than its usual form), ferromagnetic fcc Ni, fcc Ir, α-Ga and fcc Al.", "No lower state came from starting with parallel or opposed spins."]}, "run_times": {"relaxation_and_ground_state": ["The learned potential PET-OMat, first guess at the structure, which DFT may not use (8 atoms): 9 s on 4 vCPUs (AMD EPYC).", "r²SCAN single point, 12 runs: from 8 s (8 atoms, 384 k-points, light settings) to 28 s (16 atoms, 196 k-points, spin-polarised, light settings) on 4 vCPUs (AMD EPYC), summing to 3.2 min.", "r²SCAN single point, 2 runs (16 atoms, spin-polarised, light settings): 14 s (147 k-points) and 21 s (192 k-points) on 16 vCPUs (AMD EPYC).", "r²SCAN relaxation, 4 runs (8 atoms): from 11 s (128 k-points, 2 steps) to 59 s (150 k-points, spin-polarised, 12 steps) on 4 vCPUs (AMD EPYC), summing to 2.3 min.", "r²SCAN single point with band energies (8 atoms, 392 k-points, bands at 205 k-points): 20 s on 4 vCPUs (AMD EPYC).", "r²SCAN single point with density of states (8 atoms, 216 k-points, 1,728-point k-mesh for the density of states): 18 s on 4 vCPUs (AMD EPYC).", "r²SCAN+SOC single point with density of states (8 atoms, 216 k-points, 1,728-point k-mesh for the density of states): 25 s on 16 vCPUs (AMD EPYC).", "Together these used 41 vCPU-minutes."]}}